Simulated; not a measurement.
{"formula": "Ag2HgSiS4", "space_group": "Pmn2_1", "property": "piezoelectric response", "method": {"name": "r²SCAN, from the Berry phases and stresses of strained cells, the Born charges and the vibrations at Γ, at 0 K", "program": "dft", "known_error": "In our tests of r²SCAN on three crystals like wurtzite, d₃₃ was 2 to 20% from the measured one, and a soft crystal's coefficients, or those whose electrons' and atoms' parts largely cancel, can be much further off."}, "notes": ["The coefficients are the independent ones of one domain, in Voigt's notation, with x along a and y in the plane of a and b. e is for a held strain, and d for a free crystal.", "The values leave out spin–orbit coupling.", "The remaining notes are on the crystal's structure and ground state.", "r²SCAN puts Cu's and Ag's filled d levels too high, so such a compound's gap is typically 0.6 to 1.1 eV too narrow, and can close."], "structure": {"cell": {"a": 7.665, "b": 7.04, "c": 6.636}, "sites": [["Ag", "4b", 0.2412, 0.1707, 0], ["Hg", "2a", 0, 0.3673, 0.4858], ["Si", "2a", 0, 0.6756, 0.9825], ["S", "2a", 0, 0.3913, 0.8726], ["S", "2a", 0, 0.6852, 0.3037], ["S", "4b", 0.2252, 0.827, 0.8778]], "relaxed_in": "r²SCAN", "starting_structure": "a guess, made by putting other elements into another crystal's structure, and relaxing or resizing it with learned potentials"}, "values": {"largest_longitudinal_e_C_per_m2": 0.61, "largest_longitudinal_d_pC_per_N": 12.3, "largest_shear_d_pC_per_N": 23.4, "size_of_hydrostatic_d_pC_per_N": 0.5, "largest_longitudinal_g_mV_m_per_N": 103, "largest_thickness_coupling_k2_percent": 3.0, "largest_shear_thickness_coupling_k2_percent": 8.0, "largest_clamped_film_e31f_C_per_m2": 0.66, "largest_harvesting_figure_GPa": 3.7, "e_C_per_m2": {"e15": -0.35, "e24": -0.25, "e31": -0.14, "e32": -0.35, "e33": 0.61}, "d_pC_per_N": {"d15": -23.4, "d24": -19.3, "d31": -0.8, "d32": -12.0, "d33": 12.3}, "elastic_constants_GPa": {"C11": 76.3, "C12": 49.0, "C13": 41.4, "C22": 81.4, "C23": 54.3, "C33": 105, "C44": 12.8, "C55": 14.8, "C66": 13.4}}, "ground_state": {"method": "r²SCAN", "program": "dft", "energy_above_hull_meV_per_atom": 0, "magnetic_order": "none"}, "notes_on_the_results": {"notes": ["The longitudinal e is largest in size along c, at +0.61 C/m². Of that, −0.67 comes from the electrons with the atoms held, and +1.28 from the atoms' shifts.", "A plate's most nearly longitudinal thickness vibration has a coupling k² of up to 3.0%, with the plate's normal along c. Along it, the static permittivity with the cell held is 12.8, and the stiffness against stretching is 105 GPa. A shear thickness vibration's k² is up to 8.0%, with the normal along (x, y, z) = (0.00, 0.54, 0.84). Its motion is along (x, y, z) = (0.00, 0.90, −0.45), with an e of 0.40 C/m² in size and a stiffness at zero field of 17.5 GPa. The static permittivity along that normal is 11.9.", "In a film that its substrate holds in the plane, the transverse coefficient e₃₁,f, which is the charge on its faces for a stretch in the plane, is up to 0.66 C/m² in size, with the film's normal along c. With that normal, e₃₁,f is −0.66 C/m² for a stretch along (x, y, z) = (0.00, 1.00, 0.00), against −0.38 for one across that. Of the −0.66, +0.77 comes from the electrons with the atoms held, and −1.43 from the atoms' shifts. The harvesting figure e₃₁,f²/ε is up to 3.7 GPa, with the normal along c, where the film's relative permittivity is 13.2.", "In size, the largest longitudinal d is 12.3 pC/N, along c. The largest voltage coefficient g of a plate with electrodes on its faces, which is d over the free crystal's permittivity, both along its normal, is 103 mV m/N, along (x, y, z) = (0.00, 0.89, 0.46). The largest shear coefficient of any cut is 23.4 pC/N in size, with the field along a, and the shear in a plane that contains the field. The hydrostatic coefficient, which is the polarisation that an equal pressure on all sides gives, is 0.5 pC/N in size. For a field along the polar axis, in whichever sense gives the larger result, the least of the three principal strain coefficients is −12.0 pC/N."]}, "run_times": {"this_property": ["r²SCAN DFPT Γ-point phonons, permittivity and Born charges with their ground state (16 atoms, 72 k-points, 294-point k-mesh for the density and further k-points of its own for the field's response): 4.0 min on 16 vCPUs (AMD EPYC).", "r²SCAN DFPT Γ-point phonons with their ground state (16 atoms, 250 k-points): 3.8 min on 16 vCPUs (AMD EPYC).", "r²SCAN single point with Berry-phase polarisation, 7 runs (16 atoms, 294 k-points): 88 s to 2.2 min each on 16 vCPUs (AMD EPYC), summing to 13 min.", "Together these used 5.5 vCPU-hours."]}}